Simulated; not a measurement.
{"formula": "WRu2Ir", "space_group": "Amm2", "property": "plasma frequency and Fermi velocity", "method": {"name": "r²SCAN", "program": "The DFT code and BoltzTraP2 26.3.1", "known_error": "In our tests on 28 metals, its plasma frequencies missed the measured ones by 13% in the median and were mostly too high, most of all in the magnets Fe and FeSn, at 1.7 and 2.6 times the measured."}, "notes": ["BoltzTraP2 interpolated the bands from 806 irreducible k-points. The sums over the Fermi surface are at 300 K, without spin–orbit coupling. The plasma frequency is Drude's, unscreened. All electrons are taken to have one mean free path λ, which isn't calculated. Correlations that make electrons heavier are left out."], "structure": {"cell": {"a": 4.359, "b": 5.466, "c": 9.502}, "sites": [["W", "2a", 0, 0, 0], ["W", "2b", 0.5, 0, 0.3357], ["Ru", "2a", 0, 0, 0.5025], ["Ru", "2b", 0.5, 0, 0.8352], ["Ru", "4d", 0, 0.249, 0.7525], ["Ir", "4e", 0.5, 0.2488, 0.5851]], "relaxed_in": "r²SCAN", "starting_structure": "a calculated one from the Open Quantum Materials Database"}, "values": {"plasma_frequency_eV": 4.55, "rms_fermi_velocity_1e5_m_per_s": 4.14, "resistivity_times_mean_free_path_1e-16_ohm_m2": 11.5, "lowest_plasma_frequency_eV": 4.48, "highest_plasma_frequency_eV": 4.59, "resistivity_times_mean_free_path_along_best_axis_1e-16_ohm_m2": 11.0, "resistivity_times_mean_free_path_along_worst_axis_1e-16_ohm_m2": 12.1}, "ground_state": {"method": "r²SCAN", "program": "dft", "energy_above_hull_meV_per_atom": 15, "magnetic_order": "none"}, "notes_on_the_results": {"notes": ["The plasma frequency is 4.59 eV along c, 4.58 along b and 4.48 along a, with a root mean square of 4.55. On their own k-mesh, these sums have 0.66 states per eV and atom at the Fermi level.", "The resistivity times λ is 11.0 × 10⁻¹⁶ Ω m² along c, 11.4 along b and 12.1 along a, with a harmonic mean of 11.5.", "The remaining notes are on the crystal's structure and ground state.", "The crystal lies 15 meV per atom above another structure of this formula, one built by analogy with a form of WOs₂Ir, in space group Cmcm."]}, "run_times": {"this_property": ["r²SCAN single point with band energies (8 atoms, 441 k-points, bands at 125 k-points): 45 s on 4 vCPUs (Intel Xeon).", "r²SCAN single point with band energies, 4 runs (8 atoms, 441 k-points): from 16 s (bands at 806 k-points) to 34 s (bands at 320 k-points) on 16 vCPUs (Intel Xeon), summing to 92 s.", "BoltzTraP2, band interpolation and Boltzmann transport, 3 runs (8 atoms, 9 bands): from 11 s (125 irreducible k-points) to 13 s (806 irreducible k-points) on 4 vCPUs (AMD EPYC), summing to 37 s.", "Together these used 30 vCPU-minutes."]}}